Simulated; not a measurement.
{"formula": "La2Pt4AgSb3", "space_group": "P-4m2", "property": "electric field gradients and quadrupole couplings", "method": {"name": "r²SCAN", "program": "dft", "known_error": "These runs use's own PAW data, which differ from the ground state's."}, "notes": ["The gradients are for atoms at rest. Vzz is the tensor's principal value of largest size. A coupling is the size of eQVzz/h, for the isotope's tabulated quadrupole moment Q (Stone, IAEA, INDC(NDS)-0833, 2021). A site's number counts its element's sites in the structure's order.", "Spin–orbit coupling is left out, which can move the gradients at and beside Pt and Sb. In our tests it moved some heavy elements' by next to nothing, and Bi's in Bi₂Se₃ by over half."], "caution": "Some of these results are doubtful; see the notes after them.", "values": {"sites": {"La": {"Vzz_1e21_V_per_m2": -0.04, "asymmetry": 0.79, "isotope": "139La", "quadrupole_coupling_size_MHz": 0.204, "highest_NQR_line_MHz": 0.041}, "Pt1": {"Vzz_1e21_V_per_m2": -5.84, "asymmetry": 0.0, "Vzz_axis": "along c"}, "Pt2": {"Vzz_1e21_V_per_m2": -6.07, "asymmetry": 0.0, "Vzz_axis": "along c"}, "Pt3": {"Vzz_1e21_V_per_m2": 12.2, "asymmetry": 0.08, "Vzz_axis": "at right angles to c"}, "Ag": {"Vzz_1e21_V_per_m2": 5.93, "asymmetry": 0.0}, "Sb1": {"Vzz_1e21_V_per_m2": -1.88, "asymmetry": 0.0, "isotope": "121Sb", "quadrupole_coupling_size_MHz": 24.7, "highest_NQR_line_MHz": 7.4}, "Sb2": {"Vzz_1e21_V_per_m2": -2.5, "asymmetry": 0.52, "isotope": "121Sb", "quadrupole_coupling_size_MHz": 32.8, "highest_NQR_line_MHz": 9.38}}}, "structure": {"cell": {"a": 4.62, "c": 10.497}, "sites": [["La", "2g", 0, 0.5, 0.2431], ["Pt", "1a", 0, 0, 0], ["Pt", "1b", 0.5, 0.5, 0], ["Pt", "2g", 0, 0.5, 0.6274], ["Ag", "1c", 0.5, 0.5, 0.5], ["Sb", "1d", 0, 0, 0.5], ["Sb", "2g", 0, 0.5, 0.8713]], "relaxed_in": "r²SCAN", "starting_structure": "a calculated one from the Alexandria database"}, "ground_state": {"method": "r²SCAN", "program": "dft", "energy_above_hull_meV_per_atom": 33, "magnetic_order": "none"}, "notes_on_the_results": {"notes": ["By Löwdin's projections in the DFT code, Pt1's d orbitals hold 9.14 electrons, and dxy + dx²−y² − (dxz + dyz)/2 − dz² is +0.07, with z along the axis of Vzz; Pt2's d orbitals hold 9.14 electrons, and dxy + dx²−y² − (dxz + dyz)/2 − dz² is +0.04, with z along the axis of Vzz; Pt3's d orbitals hold 9.15 electrons, and dxy + dx²−y² − (dxz + dyz)/2 − dz² is −0.10, with z along the axis of Vzz. These counts move charge from anions to cations, so they compare only between sites with like neighbours, and to about 0.03 electron. A positive imbalance makes Vzz more positive, but uneven p orbitals, which aren't counted, often outweigh it.", "The gradient at Pt1, Pt2 and Pt3 is what is left of large parts that cancel.", "At La, Ag, Sb1 and Sb2, a coarser mesh of k-points may change the gradient by up to a quarter, or by 0.04 × 10²¹ V/m² where it is small.", "We haven't compared a gradient at Pt1, Pt2 and Pt3 with measurement, so the known error doesn't cover it."]}, "run_times": {"this_property": ["r²SCAN single point with electric field gradients (10 atoms, 1,800 k-points): 4.4 min on 4 vCPUs (Intel Xeon).", "r²SCAN single point with electric field gradients on a coarser k-mesh as a check (10 atoms, 784 k-points): 3.3 min on 4 vCPUs (Intel Xeon).", "r²SCAN single point (10 atoms, 384 k-points): 45 s on 4 vCPUs (AMD EPYC).", "Together these used 34 vCPU-minutes."]}}